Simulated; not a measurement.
{"formula": "RbAs2F7", "space_group": "P1", "property": "effective masses", "method": {"name": "r²SCAN without spin–orbit coupling or phonons, as the bare bands' conductivity masses, averaged over each edge's carriers at 300 K", "program": "The DFT code and BoltzTraP2 26.3.1"}, "notes": ["A carrier's mass is the harmonic mean over directions.", "The distance to the next band is the least at one k-point, among the states within 0.1 eV of the edge.", "A density-of-states mass gives the effective density of states at 300 K, and can lie under the conductivity mass where a band isn't parabolic.", "Values are capped at 50 mₑ. A heavier mass is only rough, and the interpolation's noise can make it far too light.", "Coordinates of k are in the reciprocal axes of the conventional cell.", "The remaining notes are on the crystal's structure and ground state.", "The gap of a halide in r²SCAN is typically 25 to 35% too narrow, by our tests."], "caution": "Some of these results are doubtful; see the notes after them.", "structure": {"cell": {"a": 4.665, "b": 4.777, "c": 9.401, "alpha": 76.9, "beta": 87.75, "gamma": 62.96}, "sites": [["Rb", "1a", 0, 0, 0], ["As", "1a", 0.314, 0.4536, 0.6831], ["As", "1a", 0.4879, 0.0301, 0.3403], ["F", "1a", -0.1603, 0.0709, 0.3025], ["F", "1a", 0.2972, 0.4315, 0.8887], ["F", "1a", 0.2344, 0.3982, 0.224], ["F", "1a", 0.3998, 1.0443, 0.7347], ["F", "1a", 0.4268, 0.3734, 0.488], ["F", "1a", 0.5436, 0.8436, 0.1891], ["F", "1a", 0.7189, 0.3711, 0.7079]], "relaxed_in": "r²SCAN", "starting_structure": "a calculated one from the Alexandria database"}, "values": {"electron_mass_mₑ": 3.0, "electron_masses_by_direction_mₑ": {"at 5° from a": 1.4, "at 14° from the normal to the ac plane": 3.9, "normal to the ab plane": "over 50"}, "electron_density_of_states_mass_mₑ": 6.4, "effective_density_of_conduction_states_at_300_K_per_cm3": 4.1e+20, "conduction_bottom_at": "zone-boundary point k = (0.5, 0, −0.5)", "distance_to_the_next_conduction_band_eV": 0.1, "hole_mass_mₑ": 12, "hole_masses_by_direction_mₑ": {"at 9° from a": 6.8, "at 7° from [011]": 15, "at 24° from the normal to the ac plane": 26}, "hole_density_of_states_mass_mₑ": 9.4, "effective_density_of_valence_states_at_300_K_per_cm3": 7.2e+20, "valence_top_at": "zone-boundary point k = (0.5, 0, 0)", "distance_to_the_next_valence_band_eV": 0.54}, "ground_state": {"method": "r²SCAN", "program": "dft", "energy_above_hull_meV_per_atom": 20, "magnetic_order": "none"}, "notes_on_the_results": {"notes": ["The conduction band comes within 0.02 eV of its bottom at the zone-boundary point k = (0.5, 0, 0) too.", "Electrons, whose edge lies at the zone-boundary point k = (0.5, 0, −0.5): 1.38 mₑ at 5° from a, 3.93 at 14° from the normal to the ac plane and 120 normal to the ab plane, with a harmonic mean of 3.04. Their band comes within 0.02 eV of that edge at the zone-boundary point k = (0.5, 0, 0), where the gap counts as direct. Their density-of-states mass, with all bands and valleys, is 6.42 mₑ. At the edge's own wavevector, the next band lies 0.62 eV higher. Among the states within 0.1 eV of the edge, that vertical distance falls to about 0.10 eV.", "The remaining notes are on the crystal's structure and ground state.", "The crystal's relaxation moved far from the starting structure.", "Another structure of this formula, one built by analogy with a form of KAs₂F₇, in space group P2_1/c, lies 19 meV per atom below the crystal."], "on_the_method": {"known_error": "We have no test on bands as narrow as its electrons' and holes', whose masses depend strongly on the functional, and whose real carriers often hop as small polarons."}}, "run_times": {"this_property": ["r²SCAN single point with band energies, 5 runs (10 atoms, 60 k-points): from 10 s (bands at 271 k-points) to 16 s (bands at 181 k-points) on 16 vCPUs (AMD EPYC), summing to 60 s.", "BoltzTraP2, band interpolation and Boltzmann transport (10 atoms, 3 bands, 718 irreducible k-points): 15 s on 4 vCPUs (Intel Xeon).", "Together these used 17 vCPU-minutes."]}}